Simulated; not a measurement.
{"series": "Core levels of the products of the adsorption of water and the alcohols, ROH, on bare β-Si₃N₄(0001)", "what_changes": "the group R", "about": "These values are gathered from the members' own records, and the series may have further members that aren't given here. A pair of members is compared in the methods that have both. The methods disagree on it if two put it in opposite orders, each by more than any stated margin, and it's otherwise too close to tell if one is within that margin. Signs are counted likewise. A percentage is null where the mean size is within the margin. Agreement between methods doesn't show that they're right.", "quantities": [{"quantity": "O 1s binding energy from the clean face's vacuum level, in eV", "methods_and_checks": ["Plane-wave PAW DFT in VASP 6.6.1, as the difference of total energies with and without a core hole, corrected on a surface for the hole's periodic images. Each functional takes the same structure, which r²SCAN+rVV10 in our DFT code relaxed, mostly from a learned potential's proposal. Each element's binding energies are tied to one measured line, so the functionals' agreement on their size shows little, and it's their changes between members that test them. The runs have a frozen core, and on our test molecules r²SCAN's 2p shifts of Al, Si, P and S were on average 6 to 7% larger than all-electron PySCF's, by up to 0.6 eV, and some metals' were off by as large a share or more. A small shift whose initial- and final-state parts nearly cancel can be off by a larger one. A member with unlike atoms of an element gives the sort that its note names. Unless the quantity names an element, that atom can be of another element from one member to the next, as the one that binds comes first. Outside metals each face has its own zero, its vacuum level, so a change of binding energy between faces includes that of their potentials, and spectra wouldn't show it as it stands. Members can differ in their site and coverage, and their own records have the known errors."], "members": [{"member": "H2O", "note": "1s of O in OH, bonded to H, and to Si of the surface; its sort is unchecked against measurements", "r²SCAN": 537.04, "HSE06": 536.98, "PBEsol": 537.08}, {"member": "MeOH", "note": "1s of O in CH3O, bonded to C, and to Si of the surface; its sort is unchecked against measurements", "r²SCAN": 537.31, "HSE06": 537.25, "PBEsol": 537.44}, {"member": "EtOH", "note": "1s of O in C2H5O, bonded to C, and to Si of the surface; its sort is unchecked against measurements", "r²SCAN": 537.1, "HSE06": 537.04, "PBEsol": 537.23}, {"member": "iPrOH", "note": "1s of O in C3H7O, bonded to C, and to Si of the surface; its sort is unchecked against measurements", "r²SCAN": 536.97, "HSE06": 536.91, "PBEsol": 537.1}], "agreement": {"margin": 0.1, "all methods": {"on_each_member's_sign": {"agree": 4, "disagree": 0}, "on_each_pair's_order": {"agree": 4, "disagree": 0, "too_close_to_tell": 2}}, "HSE06 against r²SCAN": {"on_each_member's_sign": {"agree": 4, "disagree": 0}, "on_each_pair's_order": {"agree": 4, "disagree": 0, "too_close_to_tell": 2}, "mean_difference": -0.06, "mean_absolute_difference_as_percent_of_the_mean_size": 0.0, "mean_absolute_difference_in_changes_between_members_as_percent_of_their_mean_size": 0.0}, "PBEsol against r²SCAN": {"on_each_member's_sign": {"agree": 4, "disagree": 0}, "on_each_pair's_order": {"agree": 4, "disagree": 0, "too_close_to_tell": 2}, "mean_difference": 0.108, "mean_absolute_difference_as_percent_of_the_mean_size": 0.0, "mean_absolute_difference_in_changes_between_members_as_percent_of_their_mean_size": 25.0}}}, {"quantity": "shift of the named atom's line from the free molecule's, in eV", "methods_and_checks": ["Plane-wave PAW DFT in VASP 6.6.1, as the difference of total energies with and without a core hole, corrected on a surface for the hole's periodic images. Each functional takes the same structure, which r²SCAN+rVV10 in our DFT code relaxed, mostly from a learned potential's proposal. Each element's binding energies are tied to one measured line, so the functionals' agreement on their size shows little, and it's their changes between members that test them. The runs have a frozen core, and on our test molecules r²SCAN's 2p shifts of Al, Si, P and S were on average 6 to 7% larger than all-electron PySCF's, by up to 0.6 eV, and some metals' were off by as large a share or more. A small shift whose initial- and final-state parts nearly cancel can be off by a larger one. A member with unlike atoms of an element gives the sort that its note names. Unless the quantity names an element, that atom can be of another element from one member to the next, as the one that binds comes first. Outside metals each face has its own zero, its vacuum level, so a change of binding energy between faces includes that of their potentials, and spectra wouldn't show it as it stands. Members can differ in their site and coverage, and their own records have the known errors."], "members": [{"member": "H2O", "note": "1s of O in OH, bonded to H, and to Si of the surface; counted from free H2O's O bonded to 2 H; its sort is unchecked against measurements", "r²SCAN": -2.86, "HSE06": -2.92, "PBEsol": -2.82}, {"member": "MeOH", "note": "1s of O in CH3O, bonded to C, and to Si of the surface; counted from free MeOH's O bonded to H and C; its sort is unchecked against measurements", "r²SCAN": -1.79, "HSE06": -1.85, "PBEsol": -1.74}, {"member": "EtOH", "note": "1s of O in C2H5O, bonded to C, and to Si of the surface; counted from free EtOH's O bonded to H and C; its sort is unchecked against measurements", "r²SCAN": -1.67, "HSE06": -1.72, "PBEsol": -1.6}, {"member": "iPrOH", "note": "1s of O in C3H7O, bonded to C, and to Si of the surface; counted from free iPrOH's O bonded to H and C; its sort is unchecked against measurements", "r²SCAN": -1.52, "HSE06": -1.58, "PBEsol": -1.46}], "agreement": {"margin": 0.1, "all methods": {"on_each_member's_sign": {"agree": 4, "disagree": 0}, "on_each_pair's_order": {"agree": 6, "disagree": 0}}, "HSE06 against r²SCAN": {"on_each_member's_sign": {"agree": 4, "disagree": 0}, "on_each_pair's_order": {"agree": 6, "disagree": 0}, "mean_difference": -0.0575, "mean_absolute_difference_as_percent_of_the_mean_size": 2.9, "mean_absolute_difference_in_changes_between_members_as_percent_of_their_mean_size": 0.7}, "PBEsol against r²SCAN": {"on_each_member's_sign": {"agree": 4, "disagree": 0}, "on_each_pair's_order": {"agree": 6, "disagree": 0}, "mean_difference": 0.055, "mean_absolute_difference_as_percent_of_the_mean_size": 2.8, "mean_absolute_difference_in_changes_between_members_as_percent_of_their_mean_size": 2.4}}}, {"quantity": "shift from the substrate's own line, of a surface atom that the species has changed, in eV", "methods_and_checks": ["Plane-wave PAW DFT in VASP 6.6.1, as the difference of total energies with and without a core hole, corrected on a surface for the hole's periodic images. Each functional takes the same structure, which r²SCAN+rVV10 in our DFT code relaxed, mostly from a learned potential's proposal. Each element's binding energies are tied to one measured line, so the functionals' agreement on their size shows little, and it's their changes between members that test them. The runs have a frozen core, and on our test molecules r²SCAN's 2p shifts of Al, Si, P and S were on average 6 to 7% larger than all-electron PySCF's, by up to 0.6 eV, and some metals' were off by as large a share or more. A small shift whose initial- and final-state parts nearly cancel can be off by a larger one. A member with unlike atoms of an element gives the sort that its note names. Unless the quantity names an element, that atom can be of another element from one member to the next, as the one that binds comes first. Outside metals each face has its own zero, its vacuum level, so a change of binding energy between faces includes that of their potentials, and spectra wouldn't show it as it stands. Members can differ in their site and coverage, and their own records have the known errors."], "members": [{"member": "H2O", "note": "2p3/2 of surface Si bonded to 3 N, and to O of the species; its sort is unchecked against measurements", "r²SCAN": 0.41, "HSE06": 0.43, "PBEsol": 0.39}, {"member": "MeOH", "note": "2p3/2 of surface Si bonded to 3 N, and to O of the species; its sort is unchecked against measurements", "r²SCAN": 0.49, "HSE06": 0.51, "PBEsol": 0.46}, {"member": "EtOH", "note": "2p3/2 of surface Si bonded to 3 N, and to O of the species; its sort is unchecked against measurements", "r²SCAN": 0.45, "HSE06": 0.47, "PBEsol": 0.42}, {"member": "iPrOH", "note": "2p3/2 of surface Si bonded to 3 N, and to O of the species; its sort is unchecked against measurements", "r²SCAN": 0.44, "HSE06": 0.46, "PBEsol": 0.41}], "agreement": {"margin": 0.1, "all methods": {"on_each_member's_sign": {"agree": 4, "disagree": 0}, "on_each_pair's_order": {"agree": 0, "disagree": 0, "too_close_to_tell": 6}}, "HSE06 against r²SCAN": {"on_each_member's_sign": {"agree": 4, "disagree": 0}, "on_each_pair's_order": {"agree": 0, "disagree": 0, "too_close_to_tell": 6}, "mean_difference": 0.02, "mean_absolute_difference_as_percent_of_the_mean_size": 4.5, "mean_absolute_difference_in_changes_between_members_as_percent_of_their_mean_size": null}, "PBEsol against r²SCAN": {"on_each_member's_sign": {"agree": 4, "disagree": 0}, "on_each_pair's_order": {"agree": 0, "disagree": 0, "too_close_to_tell": 6}, "mean_difference": -0.0275, "mean_absolute_difference_as_percent_of_the_mean_size": 6.1, "mean_absolute_difference_in_changes_between_members_as_percent_of_their_mean_size": null}}}, {"quantity": "C 1s binding energy from the clean face's vacuum level, in eV", "methods_and_checks": ["Plane-wave PAW DFT in VASP 6.6.1, as the difference of total energies with and without a core hole, corrected on a surface for the hole's periodic images. Each functional takes the same structure, which r²SCAN+rVV10 in our DFT code relaxed, mostly from a learned potential's proposal. Each element's binding energies are tied to one measured line, so the functionals' agreement on their size shows little, and it's their changes between members that test them. The runs have a frozen core, and on our test molecules r²SCAN's 2p shifts of Al, Si, P and S were on average 6 to 7% larger than all-electron PySCF's, by up to 0.6 eV, and some metals' were off by as large a share or more. A small shift whose initial- and final-state parts nearly cancel can be off by a larger one. A member with unlike atoms of an element gives the sort that its note names. Unless the quantity names an element, that atom can be of another element from one member to the next, as the one that binds comes first. Outside metals each face has its own zero, its vacuum level, so a change of binding energy between faces includes that of their potentials, and spectra wouldn't show it as it stands. Members can differ in their site and coverage, and their own records have the known errors."], "members": [{"member": "MeOH", "note": "1s of C in CH3O, bonded to 3 H and O; its sort is unchecked against measurements", "r²SCAN": 291.38, "HSE06": 291.37, "PBEsol": 291.34}, {"member": "EtOH", "note": "1s of C in C2H5O, bonded to 2 H, O and C; its sort is unchecked against measurements", "r²SCAN": 291.31, "HSE06": 291.33, "PBEsol": 291.32}, {"member": "iPrOH", "note": "1s of C in C3H7O, bonded to H, O and 2 C; its sort is unchecked against measurements", "r²SCAN": 291.55, "HSE06": 291.6, "PBEsol": 291.6}], "agreement": {"margin": 0.1, "all methods": {"on_each_member's_sign": {"agree": 3, "disagree": 0}, "on_each_pair's_order": {"agree": 2, "disagree": 0, "too_close_to_tell": 1}}, "HSE06 against r²SCAN": {"on_each_member's_sign": {"agree": 3, "disagree": 0}, "on_each_pair's_order": {"agree": 2, "disagree": 0, "too_close_to_tell": 1}, "mean_difference": 0.02, "mean_absolute_difference_as_percent_of_the_mean_size": 0.0, "mean_absolute_difference_in_changes_between_members_as_percent_of_their_mean_size": 25.0}, "PBEsol against r²SCAN": {"on_each_member's_sign": {"agree": 3, "disagree": 0}, "on_each_pair's_order": {"agree": 2, "disagree": 0, "too_close_to_tell": 1}, "mean_difference": 0.00667, "mean_absolute_difference_as_percent_of_the_mean_size": 0.0, "mean_absolute_difference_in_changes_between_members_as_percent_of_their_mean_size": 37.5}}}]}